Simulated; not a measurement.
{"formula": "NbPdGa2", "space_group": "P4/mmm", "property": "relaxed structure and formation energy", "method": {"name": "r²SCAN", "program": "dft", "known_error": "On alloys and other crystals with few anions or none in our tests, it missed measured formation enthalpies by 0.05 eV per atom and volumes by 1.5% on average. Its competing phases and elements may have used any of our builds. Put on one zero, their energies agreed within 0.13 meV per atom in nine of ten, but about one magnetic run in fifty ended in another state."}, "notes": ["A learned potential took the relaxation's first steps, and DFT finished it. No distortion of lower symmetry was looked for, except any that an order of spins or orbitals brings, so the crystal may be unstable against one.", "The hull is built from a list of measured and predicted phases of these elements, in the same method. Most of those were relaxed by a learned potential and then loosely by DFT, which in a few left the potential's cell as it was.", "In our tests the cohesive energies of 22 transition metals missed by 0.4 eV per atom on average, and a compound carries its elements' errors in proportion.", "The states at the Fermi level are averaged over about 0.1 eV.", "The formation energy is relative to bcc Nb, fcc Pd (ferromagnetic in r²SCAN, unlike the real metal; the moments lower that metal by about 10 meV per Pd atom) and α-Ga.", "Our list of phases has no other structure of this formula, so none was compared."], "structure": {"cell": {"a": 2.927, "c": 7.181}, "sites": [["Nb", "1a", 0, 0, 0], ["Pd", "1b", 0, 0, 0.5], ["Ga", "2h", 0.5, 0.5, 0.2709]], "relaxed_in": "r²SCAN", "before_relaxation": {"source": "a calculated one from the Alexandria database", "space_group": "P4/mmm", "cell": {"a": 2.945, "c": 7.298}, "sites": [["Nb", "1a", 0, 0, 0], ["Pd", "1b", 0, 0, 0.5], ["Ga", "2h", 0.5, 0.5, 0.269]]}}, "values": {"formation_energy_eV_per_atom": -0.449, "energy_above_hull_meV_per_atom": 90, "cohesive_energy_eV_per_atom": 4.5, "band_gap_eV": 0.0, "states_at_fermi_level_per_eV_per_atom": 0.41, "unenhanced_sommerfeld_coefficient_mJ_per_K2_per_mol_of_atoms": 0.98, "density_g_per_cm3": 9.14, "volume_Å3_per_atom": 15.38, "magnetic_order": "none", "dimensions_of_bonding": 3, "is_polar": false, "nearest_neighbours_Å": {"Pd–Ga": 2.64, "Nb–Ga": 2.84}, "neighbours": {"Nb": "8 Ga at 2.84 Å and 4 Nb at 2.93 Å [cuboctahedron]", "Pd": "8 Ga at 2.64 Å and 4 Pd at 2.93 Å [cuboctahedron]", "Ga": "4 Pd at 2.64 Å, 4 Nb at 2.84 Å and 4 Ga at 2.93 Å"}, "shortest_distances_of_other_pairs_Å": {"Nb–Pd": 3.59}, "lowest_mixture_of_other_formulas": [{"formula": "PdGa", "space_group": "P2_13", "share_of_atoms": 0.5, "formation_energy_eV_per_atom": -0.656, "structure_is_from": "the Materials Project"}, {"formula": "Nb3Ga2", "space_group": "P4/mbm", "share_of_atoms": 0.312, "formation_energy_eV_per_atom": -0.449, "structure_is_from": "the Materials Project"}, {"formula": "NbGa2", "space_group": "Pnma", "share_of_atoms": 0.188, "formation_energy_eV_per_atom": -0.378, "structure_is_by_analogy": true}], "energy_above_that_mixture_meV_per_atom": 90}, "notes_on_the_results": {"notes": ["No lower state came from starting with parallel or opposed spins. The first, coarse run had moments, which died in the relaxation."]}, "run_times": {"relaxation_and_ground_state": ["The learned potential PET-MAD, first guess at the structure, which DFT may not use (4 atoms): 11 s on 4 vCPUs (AMD EPYC).", "r²SCAN single point, 10 runs: from 7 s (4 atoms, 128 k-points, spin-polarised) to 30 s (8 atoms, 288 k-points, spin-polarised, light settings) on 4 vCPUs (Intel Xeon), summing to 2.4 min.", "r²SCAN relaxation, 2 runs (4 atoms, 588 k-points, spin-polarised, 6 steps): 21 to 24 s each on 4 vCPUs (Intel Xeon).", "r²SCAN relaxation (4 atoms, 3,468 k-points, 6 steps): 15 s on 16 vCPUs (Intel Xeon).", "r²SCAN single point with band energies (4 atoms, 726 k-points, bands at 325 k-points): 16 s on 4 vCPUs (Intel Xeon).", "Together these used 18 vCPU-minutes."]}}